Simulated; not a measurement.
{"material": "amorphous SiO₂/largely crystalline HfO₂ with an oxide layer of 50% Cs and 50% Sc", "family": "dipole layers between amorphous silica and largely crystalline hafnia", "design": {"dopant": "Cs", "codopant": "Sc", "share": 50}, "added_cations_1e14_per_cm2": {"Cs": 3.63, "Sc": 3.63}, "method": "Learned potentials made this structure. NEP89 quenched the two films, and PET-MAD relaxed them, and then, with every mass set to 25 u, melted the middle of the stack at 5000 K, held it at 3200 K for 4.5 ps, cooled it to 1400 K in 9 ps and then to 100 K, and relaxed it. r²SCAN at 500 eV (PAW, Γ point, dipole correction) then relaxed it for up to 12 steps, towards 0.12 eV/Å. Atoms tagged 0 stayed where the potentials put them, and those tagged 2 moved as one body. The undoped stacks' and crystalline oxides' values were calculated beforehand in the DFT code, with the same PAW files. A threshold shift is the vacuum step of a blank, which is the same stack with a layer of HfO₂, less this stack's.", "check_against_measurements": "This method missed its check: for six elements, differences between mean shifts were 0.32 V off, where 0.25 was allowed and predicting no change gives 0.44. That supports a large change's direction, and not its size. The other quantities are unchecked. No measured shift was compared for Cs. Measured with Sc alone, in other stacks: −0.05 V for a whole film of its oxide, with fixed charge taken out (Adachi et al., ECS Transactions 11(4), 157, 2007).", "limits": "There is no silicon channel, gate metal or fixed charge, and the layer was put at the interface by hand. The potentials have no explicit long-range electrostatics. PET-MAD's energies favour large dipoles more than r²SCAN's do, so it probably exaggerates differences between layers. The slab's free faces can set its gap. The melt's height is fixed by an assumed volume for each oxide, which the added thickness mostly repeats.", "note": "This is one small glass. Its step scatters from glass to glass by 0.6 to 1.2 V, depending on the layer, so only the mean of many is a prediction. A state's shares are as the DFT code divides it among the atoms, and another division would give other shares.", "zero_of_the_shifts": "The blank only adds HfO₂ to HfO₂, which should shift nothing, yet its vacuum step lies 0.26 ± 0.05 V from that of the stack with no layer, for an unknown cause. So the zero of these shifts is unsure by about that much, and those from the blank were mostly more negative than the measured ones.", "threshold_shift_of_all_cells_V": {"mean": -1.004, "standard_error": 0.094, "cells": 127, "mean_from_the_stack_with_no_layer": -0.738}, "r2SCAN": {"vacuum_step_hafnia_less_silica_eV": -1.597, "slab_gap_eV": 3.57, "highest_filled_state_shares": {"O": 0.91, "Si": 0.05, "Hf": 0.0, "Cs": 0.04, "Sc": 0.0}, "lowest_empty_state_shares": {"O": 0.49, "Si": 0.0, "Hf": 0.45, "Cs": 0.02, "Sc": 0.03}, "threshold_shift_V": -0.331, "largest_force_left_eV_per_angstrom": 0.097, "dopants": {"Cs": {"effective_coordination_number": 8.0, "oxygen_bond_angstrom": 3.186, "share_of_its_oxygens_on_Si": 0.43, "share_of_its_oxygens_on_Hf": 0.57}, "Sc": {"effective_coordination_number": 4.42, "oxygen_bond_angstrom": 2.023, "share_of_its_oxygens_on_Si": 0.27, "share_of_its_oxygens_on_Hf": 0.67}}, "Si_O_Si_bridges": 46, "oxygens_on_one_Si": 5, "O_O_bonds": 0}, "structure_from_the_learned_potentials": {"cell_angstrom": [10.5, 10.5, 29.0], "elements": "O O O O Si O O Si Si Si O O Si O O O O Si Si O O O O O Si Si O Si O O O O O Si Si Si O Si Si Si Si O O O O O O Si O O O O O O O O O O Si Si Si O O Si O O Si O O O Si O O O O O Hf O O Hf O O O O Hf O O O O O O O Hf O Hf O Hf O O Hf O O Hf Hf Hf Hf O Hf Hf O O Hf O O Hf O O O O O O Hf Hf O Hf O O O O O Hf Hf Hf O O Hf O Hf O O Hf O O O Cs Sc O Sc Sc O O O Cs O Cs Cs Sc O O O", "tags": "1011010000011000100100010110010101111111100011011001010111101110100100012111122221221221111122111222111211122112121221212111211212122222122112221111111111111111", "positions_angstrom": [[2.112, 6.929, 10.518], [8.428, 9.501, 7.205], [1.267, 2.563, 9.366], [1.052, 6.047, 12.721], [6.46, 1.243, 5.729], [8.391, 7.889, 11.994], [7.334, 5.438, 5.446], [0.918, 10.482, 6.243], [5.293, 10.36, 7.973], [8.407, 6.592, 5.904], [3.147, 2.494, 5.812], [9.277, 4.741, 12.737], [7.124, 8.012, 11.101], [2.041, 4.934, 5.782], [6.105, 4.55, 7.695], [6.341, 0.931, 7.321], [5.055, 10.4, 9.541], [0.314, 2.493, 8.056], [7.405, 8.448, 7.901], [1.641, 9.89, 9.958], [0.814, 1.424, 6.965], [8.409, 8.034, 5.074], [5.873, 8.886, 7.512], [4.622, 5.404, 9.678], [0.693, 5.272, 6.65], [5.079, 10.338, 11.137], [5.407, 1.315, 11.764], [3.574, 0.929, 5.857], [9.287, 2.164, 8.449], [5.481, 2.915, 9.639], [3.861, 0.274, 7.333], [3.632, 9.905, 11.734], [2.281, 0.068, 5.345], [0.407, 9.429, 9.012], [2.451, 6.694, 12.126], [0.118, 5.013, 11.865], [7.068, 4.368, 14.281], [0.852, 6.591, 9.467], [8.959, 1.275, 9.76], [8.228, 3.637, 13.358], [2.035, 10.224, 11.509], [7.872, 6.982, 7.396], [10.147, 10.115, 5.294], [5.003, 0.852, 5.059], [6.171, 9.271, 11.633], [10.472, 7.924, 9.354], [0.218, 3.897, 7.314], [6.349, 2.473, 11.029], [1.985, 1.352, 11.626], [9.927, 5.966, 5.879], [1.153, 6.205, 7.877], [6.12, 6.694, 11.372], [7.592, 0.254, 5.068], [1.064, 9.55, 12.58], [3.555, 4.084, 7.822], [7.425, 1.411, 10.174], [3.728, 5.659, 12.126], [7.583, 2.804, 12.139], [0.935, 2.337, 10.941], [6.264, 4.364, 6.064], [5.069, 5.501, 11.2], [9.605, 10.321, 9.423], [10.463, 5.489, 10.313], [4.898, 4.13, 8.736], [9.899, 1.807, 11.009], [6.743, 2.852, 5.614], [3.355, 4.049, 6.197], [1.018, 3.669, 11.839], [0.94, 9.397, 7.447], [4.732, 4.597, 5.508], [8.635, 9.6, 5.596], [7.385, 8.328, 9.514], [4.64, 9.614, 22.126], [2.882, 9.825, 18.299], [1.386, 7.14, 18.258], [5.584, 3.704, 16.736], [7.124, 2.678, 15.905], [7.409, 0.867, 23.886], [2.112, 9.612, 21.92], [0.869, 2.614, 23.508], [7.409, 7.87, 23.897], [5.211, 7.946, 16.981], [7.409, 4.363, 23.892], [4.966, 4.368, 23.934], [4.493, 0.504, 14.764], [4.966, 7.862, 23.937], [4.645, 2.616, 22.121], [6.179, 10.122, 18.816], [8.489, 0.988, 20.195], [8.8, 4.27, 20.291], [5.655, 2.351, 19.325], [3.27, 2.558, 18.254], [6.114, 2.615, 23.514], [9.888, 9.613, 22.129], [4.766, 4.132, 18.434], [3.629, 5.846, 18.254], [4.444, 0.846, 18.7], [4.967, 0.866, 23.937], [7.36, 6.123, 21.937], [6.113, 9.614, 23.518], [8.824, 2.729, 14.566], [3.011, 7.886, 20.156], [7.609, 2.739, 19.617], [0.864, 6.115, 23.51], [1.966, 2.729, 19.832], [1.614, 9.837, 19.87], [3.448, 4.322, 20.303], [3.526, 7.864, 22.406], [6.109, 6.115, 23.518], [1.0, 4.374, 19.351], [0.057, 8.59, 15.717], [8.773, 7.866, 22.419], [0.843, 1.146, 19.588], [7.359, 9.616, 21.933], [8.056, 5.954, 19.56], [4.643, 6.116, 22.118], [10.222, 4.368, 23.939], [7.218, 0.712, 15.849], [2.162, 7.868, 23.884], [2.755, 7.925, 15.938], [9.889, 6.118, 22.125], [2.178, 5.942, 19.767], [8.151, 9.628, 19.53], [3.296, 0.828, 20.342], [3.529, 4.366, 22.402], [6.458, 4.865, 19.22], [2.612, 0.152, 14.734], [2.116, 2.617, 21.92], [8.337, 7.818, 20.314], [2.163, 4.361, 23.877], [3.367, 7.891, 17.82], [3.531, 0.865, 22.403], [8.777, 4.366, 22.417], [10.222, 0.866, 23.937], [9.892, 2.618, 22.125], [0.868, 9.612, 23.51], [10.285, 9.282, 19.17], [8.78, 0.866, 22.414], [2.162, 0.862, 23.874], [8.064, 2.726, 17.696], [6.411, 9.612, 16.777], [2.113, 6.121, 21.924], [10.22, 7.863, 23.941], [7.365, 2.62, 21.931], [1.507, 5.019, 15.902], [4.356, 7.551, 14.861], [8.991, 6.342, 17.922], [5.109, 4.184, 13.882], [10.123, 7.965, 17.555], [5.577, 4.066, 11.811], [4.413, 5.652, 14.859], [4.739, 0.449, 16.732], [8.227, 7.045, 14.587], [2.904, 7.735, 13.282], [8.67, 10.49, 13.129], [0.006, 1.112, 16.677], [1.57, 8.966, 14.46], [8.198, 9.077, 17.578], [5.559, 9.296, 14.74], [5.259, 2.308, 14.514]]}, "structure_after_r2SCAN": {"cell_angstrom": [10.5, 10.5, 29.0], "elements": "O O O O Si O O Si Si Si O O Si O O O O Si Si O O O O O Si Si O Si O O O O O Si Si Si O Si Si Si Si O O O O O O Si O O O O O O O O O O Si Si Si O O Si O O Si O O O Si O O O O O Hf O O Hf O O O O Hf O O O O O O O Hf O Hf O Hf O O Hf O O Hf Hf Hf Hf O Hf Hf O O Hf O O Hf O O O O O O Hf Hf O Hf O O O O O Hf Hf Hf O O Hf O Hf O O Hf O O O Cs Sc O Sc Sc O O O Cs O Cs Cs Sc O O O", "tags": "1011010000011000100100010110010101111111100011011001010111101110100100012111122221221221111122111222111211122112121221212111211212122222122112221111111111111111", "positions_angstrom": [[2.164, 6.943, 10.445], [8.428, 9.501, 7.205], [1.27, 2.598, 9.358], [1.079, 6.115, 12.662], [6.46, 1.243, 5.729], [8.4, 7.886, 11.981], [7.334, 5.438, 5.446], [0.918, 10.482, 6.243], [5.293, 10.36, 7.973], [8.407, 6.592, 5.904], [3.147, 2.494, 5.812], [9.272, 4.89, 12.651], [7.134, 7.99, 11.088], [2.041, 4.934, 5.782], [6.105, 4.55, 7.695], [6.341, 0.931, 7.321], [5.052, 10.422, 9.539], [0.314, 2.493, 8.056], [7.405, 8.448, 7.901], [1.713, 9.965, 9.883], [0.814, 1.424, 6.965], [8.409, 8.034, 5.074], [5.873, 8.886, 7.512], [4.621, 5.407, 9.666], [0.693, 5.272, 6.65], [5.112, 10.34, 11.123], [5.468, 1.3, 11.792], [3.574, 0.929, 5.857], [9.287, 2.164, 8.449], [5.475, 2.904, 9.628], [3.861, 0.274, 7.333], [3.65, 9.999, 11.748], [2.281, 0.068, 5.345], [0.438, 9.461, 9.01], [2.473, 6.743, 12.052], [0.134, 5.091, 11.813], [7.064, 4.492, 14.116], [0.876, 6.622, 9.436], [8.963, 1.277, 9.757], [8.233, 3.77, 13.214], [2.058, 10.301, 11.44], [7.872, 6.982, 7.396], [10.147, 10.115, 5.294], [5.003, 0.852, 5.059], [6.156, 9.234, 11.61], [10.509, 7.963, 9.379], [0.218, 3.897, 7.314], [6.353, 2.487, 11.004], [2.009, 1.424, 11.603], [9.927, 5.966, 5.879], [1.153, 6.205, 7.877], [6.137, 6.669, 11.357], [7.592, 0.254, 5.068], [1.022, 9.606, 12.426], [3.555, 4.084, 7.822], [7.424, 1.378, 10.169], [3.726, 5.681, 12.112], [7.633, 2.934, 11.984], [0.929, 2.386, 10.93], [6.264, 4.364, 6.064], [5.069, 5.492, 11.187], [9.629, 10.332, 9.428], [10.482, 5.523, 10.261], [4.898, 4.13, 8.736], [9.909, 1.822, 10.998], [6.743, 2.852, 5.614], [3.355, 4.049, 6.197], [0.992, 3.721, 11.825], [0.94, 9.397, 7.447], [4.732, 4.597, 5.508], [8.635, 9.6, 5.596], [7.391, 8.327, 9.51], [4.6, 9.89, 21.822], [2.815, 10.101, 18.002], [1.307, 7.446, 18.081], [5.566, 3.96, 16.417], [7.125, 2.831, 15.697], [7.368, 1.144, 23.582], [2.071, 9.888, 21.616], [0.828, 2.891, 23.204], [7.368, 8.146, 23.594], [5.157, 8.185, 16.772], [7.368, 4.639, 23.588], [4.925, 4.644, 23.631], [4.442, 0.661, 14.401], [4.925, 8.139, 23.633], [4.604, 2.893, 21.817], [6.118, 10.42, 18.547], [8.426, 1.267, 19.919], [8.737, 4.545, 19.996], [5.59, 2.63, 18.995], [3.212, 2.831, 17.913], [6.073, 2.891, 23.211], [9.847, 9.89, 21.825], [4.72, 4.392, 18.1], [3.544, 6.088, 17.962], [4.385, 1.112, 18.352], [4.926, 1.143, 23.633], [7.32, 6.399, 21.633], [6.072, 9.89, 23.214], [8.835, 2.864, 14.412], [3.041, 8.144, 19.873], [7.536, 3.008, 19.351], [0.823, 6.391, 23.207], [1.951, 3.0, 19.527], [1.56, 10.132, 19.572], [3.416, 4.581, 20.008], [3.485, 8.141, 22.102], [6.068, 6.392, 23.214], [0.969, 4.636, 19.053], [-0.027, 8.774, 15.504], [8.732, 8.142, 22.115], [0.808, 1.436, 19.3], [7.318, 9.892, 21.629], [7.987, 6.217, 19.273], [4.602, 6.393, 21.814], [10.181, 4.645, 23.635], [7.265, 0.882, 15.635], [2.122, 8.144, 23.58], [2.689, 8.086, 15.748], [9.848, 6.394, 21.821], [2.125, 6.198, 19.492], [8.087, 9.905, 19.266], [3.26, 1.112, 20.033], [3.488, 4.642, 22.099], [6.392, 5.136, 18.916], [2.569, 0.288, 14.52], [2.075, 2.893, 21.616], [8.328, 8.083, 20.013], [2.122, 4.638, 23.573], [3.332, 8.145, 17.608], [3.49, 1.141, 22.099], [8.736, 4.643, 22.114], [10.182, 1.142, 23.634], [9.851, 2.895, 21.821], [0.827, 9.888, 23.206], [10.216, 9.615, 18.886], [8.739, 1.142, 22.111], [2.122, 1.139, 23.57], [8.054, 2.952, 17.458], [6.354, 9.848, 16.526], [2.072, 6.397, 21.62], [10.179, 8.139, 23.638], [7.324, 2.897, 21.627], [1.296, 5.252, 15.798], [4.337, 7.763, 14.696], [8.959, 6.536, 17.648], [5.073, 4.357, 13.883], [10.038, 8.216, 17.347], [5.522, 4.048, 11.801], [4.456, 5.898, 14.789], [4.706, 0.682, 16.406], [8.062, 7.12, 14.59], [2.905, 7.849, 13.134], [8.668, 10.511, 13.057], [0.064, 1.344, 16.369], [1.524, 9.082, 14.306], [8.11, 9.252, 17.35], [5.547, 9.491, 14.517], [5.228, 2.452, 14.356]]}, "run_times": ["melt and quench of 2 cells with the learned potential PET-MAD, 64 runs (160 atoms): 2,066 to 4,854 s each on 4 vCPUs (AMD EPYC, Intel Xeon).", "r²SCAN relaxation, 127 runs (160 atoms): 124 to 1,353 s each on 16 vCPUs (AMD EPYC, Intel Xeon).", "HSE06 single point, 4 runs (160 atoms): 469 to 1,361 s each on 16 vCPUs (AMD EPYC, Intel Xeon)."]}